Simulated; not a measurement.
{"formula": "ScZrCu", "space_group": "C2/m", "property": "orbital make-up of the electronic states", "method": {"name": "r²SCAN, with Löwdin's projections of the states", "program": "our DFT code", "known_error": "In our tests on 61 crystals, our DFT code and VASP agreed within 0.05 eV on a centre and 1 point on a share nine times in ten, but another choice of orbitals often changes a share by 10 to 60% of itself, and typically moves a centre by 0.1 eV, or by 0.3 for an early metal's d and 0.7 for a metal's p."}, "notes": ["Our DFT code projects the states on free atoms' orbitals, made orthogonal by Löwdin's method, and our own script averages over energy, so counts and shares are approximate.", "A shell's centre is the mean energy of the middle 80% of its filled states, over all its element's atoms, and its marks are the means around their 10% and 90% points. Its count includes its share of the bonds, so a formally empty shell has one too.", "Energies are from the Fermi level, and states are counted down to −12 eV, or −17 for Sc 3d and Zr 4d. A shell may have gaps between its marks, so its centre is a mean and needn't be a level. Weight in a distant band can pull a mark far out, and the centre too.", "Densities of states are of both spins, and are converged to about 5%, except beside narrow peaks and in dips. Those at the Fermi level are averaged over about 0.1 eV, so beside a steep edge they take in its tail.", "The rest of the states lies in shells that aren't named, such as most elements' outer s, or in no orbital, as between the atoms. Most metals' empty p shells aren't projected on, so their neighbours' counts and shares take in part of that weight.", "The d shell of Sc is wide enough to take in part of the neighbours' states, so its weight in the filled states and at the Fermi level can be too high."], "caution": "The crystal's structure or ground state is in some doubt; see the notes after the results.", "structure": {"cell": {"a": 11.735, "b": 3.192, "c": 6.403, "beta": 104.43}, "sites": [["Sc", "4i", 0.1406, 0, 0.0707], ["Zr", "4i", 0.1603, 0, 0.5869], ["Cu", "4i", 0.4922, 0, 0.7214]], "relaxed_in": "r²SCAN", "starting_structure": "a calculated one from the Alexandria database"}, "values": {"filled_shells": {"Sc 3d": {"electrons_per_atom": 1.9, "centre_eV": -1.27, "lower_mark_eV": -3.5, "upper_mark_eV": -0.2}, "Zr 4d": {"electrons_per_atom": 3.3, "centre_eV": -1.46, "lower_mark_eV": -3.8, "upper_mark_eV": -0.3}, "Cu 3d": {"electrons_per_atom": 9.7, "centre_eV": -3.32, "lower_mark_eV": -3.8, "upper_mark_eV": -2.6}}, "states_at_the_fermi_level_per_eV_per_atom": 0.78, "mean_states_per_eV_per_atom_in_ranges_from_the_fermi_level": {"−1.5 to 0 eV": 0.94, "−0.3 to 0 eV": 0.91, "0 to 0.3 eV": 0.71, "0 to 1.5 eV": 0.9}, "shares_at_the_fermi_level_percent": {"Sc 3d": 38, "Zr 4d": 36, "Cu 3d": 5, "the rest": 21}, "states_at_the_fermi_level_per_eV_per_atom_of_its_element": {"Sc 3d": 0.9, "Zr 4d": 0.84, "Cu 3d": 0.11}}, "ground_state": {"method": "r²SCAN", "program": "our DFT code", "energy_above_hull_meV_per_atom": 61, "magnetic_order": "ferromagnetic", "kind_of_order_is_decided_in_this_method": false}, "notes_on_the_results": {"notes": ["Within 1.5 eV of the Fermi level the density of states, per eV and atom and averaged over about 0.1 eV, is highest (1.26) at −0.60 eV. Within 1.5 eV of the Fermi level it is lowest (0.53) at −1.40 eV.", "The remaining notes are on the crystal's structure and ground state.", "The magnetic order is undecided, since a rougher run with opposed spins, which are slight within the atomic spheres, ended near or below parallel spins and wasn't followed up. DFT often gives a metal weak moments that the real one lacks, so this one's may not be real."]}, "run_times": {"this_property": ["Our DFT code, r²SCAN single point with density of states (6 atoms, 864 k-points, 4,851-point k-mesh for the density of states, spin-polarised): 74 s on 16 vCPUs (AMD EPYC)."]}}